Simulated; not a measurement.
{"formula": "Ag2UW2O10", "space_group": "Pnma", "property": "electric field gradients and quadrupole couplings", "method": {"name": "r²SCAN", "program": "dft", "known_error": "In our tests on 74 crystals, 83 quadrupole couplings of various elements lay typically 10% from the measured ones, and within 25% four times in five, though small ones can be far off."}, "notes": ["The gradients are for atoms at rest. Vzz is the tensor's principal value of largest size. A coupling is the size of eQVzz/h, for the isotope's tabulated quadrupole moment Q (Stone, IAEA, INDC(NDS)-0833, 2021). A site's number counts its element's sites in the structure's order. The gradients are calculated with harder PAW data than usual, which can change the gradients at elements other than U by about a tenth.", "Spin–orbit coupling is left out, which can move the gradients at and beside U and W. In our tests it moved some heavy elements' by next to nothing, and Bi's in Bi₂Se₃ by over half.", "The remaining notes are on the crystal's structure and ground state.", "Where empty 5f levels set the gap, that in r²SCAN can be far narrower than a hybrid functional's, and we haven't tested it against measurement.", "With spin–orbit coupling a gap in r²SCAN is usually too narrow, so it needn't be nearer the real one than the gap without."], "caution": "Some of these results are doubtful; see the notes after them.", "structure": {"cell": {"a": 8.653, "b": 7.569, "c": 12.351}, "sites": [["Ag", "4c", 0.1686, 0.25, 0.1973], ["Ag", "4c", 0.3107, 0.25, 0.6854], ["U", "4c", 0.477, 0.25, 0.9999], ["W", "8d", 0.1507, 0.5003, 0.9187], ["O", "4c", 0.1834, 0.25, 0.9522], ["O", "4c", 0.3575, 0.25, 0.4256], ["O", "4c", 0.4645, 0.25, 0.147], ["O", "4c", 0.4948, 0.25, 0.8543], ["O", "8d", 0.0614, 0.518, 0.0927], ["O", "8d", 0.1518, 0.0219, 0.494], ["O", "8d", 0.213, 0.0097, 0.7845]], "relaxed_in": "r²SCAN", "starting_structure": "a measured one from the Crystallography Open Database"}, "values": {"sites": {"Ag1": {"Vzz_1e21_V_per_m2": -4.38, "asymmetry": 0.79}, "Ag2": {"Vzz_1e21_V_per_m2": 8.11, "asymmetry": 0.55}, "U": {"Vzz_1e21_V_per_m2": 76.4, "asymmetry": 0.98}, "W": {"Vzz_1e21_V_per_m2": -22.5, "asymmetry": 0.77}, "O1": {"Vzz_1e21_V_per_m2": 4.15, "asymmetry": 0.57, "isotope": "17O", "quadrupole_coupling_size_MHz": 2.57, "highest_NQR_line_MHz": 0.73}, "O2": {"Vzz_1e21_V_per_m2": 4.81, "asymmetry": 0.15, "isotope": "17O", "quadrupole_coupling_size_MHz": 2.98, "highest_NQR_line_MHz": 0.889}, "O3": {"Vzz_1e21_V_per_m2": -2.34, "asymmetry": 0.32, "isotope": "17O", "quadrupole_coupling_size_MHz": 1.45, "highest_NQR_line_MHz": 0.426}, "O4": {"Vzz_1e21_V_per_m2": -1.81, "asymmetry": 0.38, "isotope": "17O", "quadrupole_coupling_size_MHz": 1.12, "highest_NQR_line_MHz": 0.328}, "O5": {"Vzz_1e21_V_per_m2": 2.47, "asymmetry": 0.68, "isotope": "17O", "quadrupole_coupling_size_MHz": 1.53, "highest_NQR_line_MHz": 0.427}, "O6": {"Vzz_1e21_V_per_m2": -4.52, "asymmetry": 0.52, "isotope": "17O", "quadrupole_coupling_size_MHz": 2.8, "highest_NQR_line_MHz": 0.801}, "O7": {"Vzz_1e21_V_per_m2": 3.63, "asymmetry": 0.35, "isotope": "17O", "quadrupole_coupling_size_MHz": 2.25, "highest_NQR_line_MHz": 0.659}}}, "ground_state": {"method": "r²SCAN", "program": "dft", "energy_above_hull_meV_per_atom": 0, "magnetic_order": "none"}, "notes_on_the_results": {"notes": ["Where the asymmetry is near 1, Vzz's sign and axis say little.", "The remaining notes are on the crystal's structure and ground state.", "The ground state's band edges weren't searched for again with spin–orbit coupling, so its gap with that may be too wide."]}, "run_times": {"this_property": ["r²SCAN single point with electric field gradients (60 atoms, 75 k-points, 800 eV cutoff): 5.6 min on 16 vCPUs (Intel Xeon)."]}}